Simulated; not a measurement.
{"material": "amorphous Sn₈₀Si₁₂Zn₈ oxide", "nominal_atomic_percent": {"O": 65.75, "Si": 4.11, "Sn": 27.4, "Zn": 2.74}, "how_its_cells_were_made": "The learned potential PET-MAD-S 1.6 cooled 6 melts of about 99 atoms (starting temperature 3200 to 3600 K) at 70 to 79 K/ps, with its pressure corrected to DFT's, to 45% of their starting temperature, and then to 300 K in a few ps. VASP, in r²SCAN+rVV10 without spin, then relaxed each glass's atoms and volume at 0 K. Springs kept the hot anions from pairing. So fast a quench leaves more disorder than a real glass has, and the composition may really crystallise or unmix.", "cell": "Number 3 of 6. One cell's values scatter about the glass's.", "atoms_in_the_cell": {"O": 66, "Si": 4, "Sn": 28, "Zn": 2}, "structure": {"method": "A learned potential's quench, last relaxed in r²SCAN+rVV10 by our DFT code.", "cubic_cell_side_angstrom": 10.807, "positions_angstrom": {"O": [[4.93, 10.12, 1.73], [4.02, 4.19, 6.69], [5.76, 0.43, 4.05], [9.58, 3.11, 10.65], [7.08, 7.56, 10.27], [4.62, 4.36, 3.86], [1.97, 2.28, 0.91], [10.28, 6.51, 5.94], [4.74, 5.73, 8.62], [10.03, 1.61, 2.0], [0.38, 1.48, 9.05], [3.45, 3.43, 9.2], [2.03, 3.79, 4.54], [9.91, 6.42, 0.3], [0.47, 10.31, 0.77], [7.08, 3.13, 3.31], [9.47, 4.1, 4.51], [7.03, 2.43, 0.11], [2.79, 9.34, 10.71], [7.66, 6.95, 5.04], [4.74, 2.1, 1.92], [5.54, 2.11, 6.04], [6.49, 8.74, 3.4], [3.87, 9.45, 5.12], [8.58, 4.61, 1.92], [4.54, 1.47, 10.11], [7.56, 0.68, 1.92], [1.13, 8.54, 5.61], [1.23, 7.76, 1.31], [7.39, 6.54, 7.77], [1.42, 0.3, 5.0], [7.23, 4.24, 5.79], [3.0, 1.09, 7.08], [4.01, 6.93, 3.71], [1.5, 3.65, 7.21], [9.42, 6.63, 3.06], [8.93, 9.15, 5.48], [3.4, 1.61, 4.21], [9.18, 0.35, 10.45], [2.3, 9.84, 2.54], [4.94, 7.21, 0.92], [1.51, 6.24, 4.35], [8.42, 1.62, 7.94], [6.53, 10.04, 10.54], [10.8, 10.32, 7.1], [0.38, 5.03, 1.92], [6.28, 9.12, 6.38], [4.76, 8.35, 9.15], [2.99, 5.0, 1.28], [2.64, 6.9, 9.68], [5.78, 0.35, 7.9], [1.15, 4.84, 9.63], [8.29, 1.05, 5.39], [9.83, 9.93, 3.38], [2.46, 9.1, 8.14], [9.24, 4.05, 7.88], [6.58, 6.11, 2.76], [8.32, 8.71, 1.61], [6.22, 3.38, 8.31], [4.97, 6.4, 5.99], [8.25, 9.43, 8.14], [5.31, 4.47, 0.66], [2.21, 6.34, 6.72], [9.96, 7.45, 8.42], [7.56, 5.0, 10.0], [10.62, 2.0, 5.78]], "Si": [[0.99, 6.96, 5.72], [3.15, 8.44, 9.41], [1.74, 9.29, 1.15], [9.74, 5.72, 1.75]], "Sn": [[8.01, 3.11, 9.29], [3.28, 5.37, 5.07], [2.25, 9.95, 6.44], [3.68, 3.11, 0.4], [8.5, 8.3, 3.67], [4.7, 5.66, 2.28], [9.31, 10.48, 1.52], [2.68, 5.03, 8.23], [8.81, 7.62, 6.76], [5.25, 2.46, 3.97], [8.7, 6.54, 9.53], [5.85, 0.87, 0.71], [5.39, 7.97, 4.9], [9.65, 0.14, 8.55], [5.75, 6.0, 10.25], [3.83, 10.62, 3.43], [5.95, 5.05, 7.12], [1.9, 2.24, 5.75], [4.59, 2.07, 8.06], [7.78, 5.07, 3.94], [0.28, 1.68, 0.22], [10.17, 0.01, 5.22], [8.29, 2.64, 1.69], [6.3, 8.66, 1.28], [6.48, 0.32, 5.94], [1.47, 6.03, 0.41], [6.34, 9.36, 8.64], [8.89, 2.98, 6.15]], "Zn": [[0.43, 4.63, 3.9], [0.18, 3.42, 8.58]]}}, "density": {"method": "The volume that VASP's r²SCAN+rVV10 gave after the learned potential's quench.", "known_error": "It was 4% from the measured density (root mean square) in 45 oxide glasses and dense films.", "g_per_cm3": 6.08}, "thermal_conductivity": {"method": "Calculated by the harmonic theory of Allen and Feldman, in r²SCAN+rVV10 without spin, by our plane-wave PAW DFT code. That relaxed the cell's atoms again at its volume, to 0.003 eV/Å, and found its force constants by perturbation theory, at 500 eV and Γ. They were interpolated to 4×4×4 wavevectors, with the long-ranged forces of the Born charges. A mode's diffusivity sums its couplings to the others by the heat flux, and we gave that sum's delta function a Gaussian's standard deviation of 1.2 meV, which is four spacings of the lower half of the modes. The modes have Bose–Einstein statistics, and the structure is frozen at every temperature. Anharmonicity, the long free paths of sound waves, any electrons' heat and a film's interfaces are left out.", "known_error": "It usually reads low, and it failed its check on films. For about 55 bulk oxide glasses at room temperature, it gave a median 0.8 of the measured value, and 0.65 to 1.1 for eight in ten. About a quarter of those were measured as diffusivities, which we multiplied by our own heat capacities. For 19 oxide and nitride films the median was 0.8 too, but that range was 0.5 to 1.6, and it predicted the changes between one laboratory's films no better than assuming none. In–Zn and In–Ga–Zn oxides read 0.45 to 0.75, and no oxide of Hf or Zr could be checked. Other temperatures are nearly unchecked, and the cold values can be much lower still, as Si₃N₄'s was at 100 K.", "at_300_k_w_per_m_k": 0.77, "along_x_y_and_z_at_300_k_w_per_m_k": [0.733, 0.774, 0.805], "by_temperature_w_per_m_k": {"100 K": 0.414, "150 K": 0.554, "200 K": 0.653, "250 K": 0.722, "300 K": 0.77, "400 K": 0.83, "500 K": 0.864, "600 K": 0.883}}, "dielectric_response": {"method": "Perturbation theory in r²SCAN+rVV10 by our DFT code, on a shifted 2×2×2 mesh, with the ions' part from the harmonic modes at Γ. One soft mode can dominate that part in a cell.", "known_error": "These weren't themselves checked against measurements. In 356 oxide cells both constants were a median 2% above those of a method in VASP, whose static constant erred by about 25% against measured oxides. That one was 1.6 to 1.8 times too high for five of nine films with much La or Zr, and only 0.4 to 0.6 of the four highest measured constants, those of Nb₂O₅, SrTa₂O₆, LaLuO₃ and a bismuth borate.", "electronic_dielectric_constant": 4.02, "static_dielectric_constant": 13.4, "mean_born_charges_e": {"O": -2.01, "Si": 3.55, "Sn": 4.08, "Zn": 2.2}}, "run_times": ["r²SCAN+rVV10 relaxation, perturbation theory with a field and Allen–Feldman sums in our DFT code (100 atoms): 681 s on 16 vCPUs (AMD EPYC)."]}